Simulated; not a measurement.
{"what": "Decomposition of TaCp(CO)4 in the gas", "formula": "TaC9H5O4", "abbreviations": {"Cp": "cyclopentadienyl, C5H5"}, "about": "The first step by which one uncharged molecule falls into two, in the gas, which competes with atomic layer deposition. Routes of several steps, chains of radicals, reactions between molecules and those on surfaces weren't searched, and any of them can be far faster. The molecule is a precursor, a co-reactant or a possible by-product of a cycle that deposits a conductor, and may never have been made. Formulas show which atoms are joined, and no multiple bonds.", "method": {"program": "The DFT code, in Gaussian basis sets, with all electrons and scalar relativity (X2C), but for the values that are marked as in plane waves.", "search": "The learned potential OrbMol-v2 searched each species' shapes, conformers and spins. It also ranked the breaking of every bond outside a ring, and the usual eliminations, in which an atom or group moves through a ring of up to six to another that then leaves. It sought the saddles of up to six with low products. DFT followed the loss of each ligand from a metal, and what the potential found likeliest of the rest. Retro-ene steps, those that break two bonds of a ring, and most within one alkyl group weren't searched.", "structures": "The lowest few forms of each low spin, and the saddles, were relaxed in PBE0-D3(BJ), which also gave the harmonic vibrations. That used x2c-TZVPPall on C and H, and the energies' basis on other atoms.", "energies": "Single points on those structures, each with a search for lower electronic states, in x2c-TZVPPall (quadruple zeta from K on) with added diffuse functions, and with no counterpoise correction. Open shells are unrestricted, and so is a singlet where that lowers it. Each species has the spin that is lowest in ωB97M-V, which is the main method, and a saddle has the molecule's. ωB97M(2) is a double hybrid, which can fail badly for a partly filled d shell.", "CCSD(T)": "On restricted Hartree–Fock orbitals, in x2c-TZVPPall, plus MP2's change on going to x2c-QZVPPall with added diffuse functions. Hf to Hg instead have cc-pwCVTZ-PP and cc-pwCVQZ-PP, with core potentials. The valence is correlated, with any shells just under it. It isn't extrapolated to a complete basis.", "plane_waves": "Four functionals that are used on metals' surfaces are shown for comparison, and enter no rate. They are PAW single points on the same structures and spins, with 10 Å or more between periodic images, and cutoffs centred on 510 or 570 eV. RPBE has no dispersion, and optB88-vdW is close kin to rev-vdW-DF2, so their agreement shows little.", "thermal_terms": "An ideal gas of rigid rotors with unscaled harmonic vibrations, in one conformer. The entropy of modes under about 100 cm⁻¹ is damped by Grimme's formula. All the methods share these terms, and the spin–orbit shift.", "charges_and_bond_orders": "Intrinsic charges come from the DFT code's own form of intrinsic atomic orbitals, and bond orders are Wiberg–Mayer indices in similar orbitals.", "rates": "A channel with a saddle has transition-state theory's rate, with no tunnelling. One without is a rough ceiling, as no path was calculated: the equilibrium constant, times the rate at which its products would rejoin at every collision of hard spheres 5 Å across. That ceiling and kT/h cap every channel. A barrier to rejoining, a change of spin or the need to line up can make the real rate lower by powers of ten. Each is then slowed to 100 Pa of N2 by Lindemann and Hinshelwood's formula, with strong collisions and harmonic states. They're forward rates alone, and an error of 10 kJ/mol changes one 8-fold at 300 °C. The shared entropies' error can be tenfold too, and isn't in the spread."}, "check_against_measurements": "On 25 measured binding enthalpies of neutral ligands (mostly CO on transition metals, and amines and ethers on group 13), ωB97M-V is off by a mean of 13 kJ/mol (12%), and misses the marks that were set beforehand. On 30 measured transition metals' bond enthalpies (nearly all to F, Cl or methyl, and none of them to Zr or Hf), ωB97M-V is off by a mean of 18 kJ/mol (4.8%), and passes the marks that were set beforehand. Those had too few cases like this molecule's fastest channel to check it. Against 5 measured rates of silanes' and aluminium alkyls' eliminations at high pressure, the rates were off by a mean factor of 18.1 in ωB97M-V, 19.8 in PBE0-D3(BJ) and 86.0 in r²SCAN-D4. As free-energy barriers, in ωB97M-V, 8 differences between them of over 0.2 eV (0.68 on average) were 29% off, and 100% had the right sign. So ωB97M-V missed our pass mark (tenfold, with differences under 50% off and 85% right in sign). No transition metal's rate was checked, nor the slowing at low pressure.", "searched": {"starts_of_the_molecule": 42, "channels_ranked_by_the_learned_potential": 6, "saddles_sought": 0, "saddles_that_it_found": 0}, "doubts": ["Some of these results are doubtful; see the notes after them."], "channels": [{"reaction": "TaCp(CO)4 → TaCp(CO)3 + CO", "how": "a ligand leaves the metal", "products_less_the_molecule": {"enthalpy_at_298_K_kJ_per_mol": {"ωB97M-V": 178.3, "PBE0-D3(BJ)": 219.1, "r²SCAN-D4": 230.8, "ωB97M(2)": 213.0, "CCSD(T)": 201.6}, "agreement": "They agree on its sign, and span 52 kJ/mol, or 29% of ωB97M-V's.", "the_same_in_plane_waves": {"rev-vdW-DF2": 231.7, "r²SCAN+rVV10": 232.5, "optB88-vdW": 225.6, "RPBE": 192.2}, "spin–orbit_shift_within_those_kJ_per_mol (self-consistent two-component PBE0's)": -1.1, "PBE0-D3(BJ)_entropy_at_298_K_and_1_bar_J_per_mol_K": 172}, "spin": "Reaching the products' lowest spins needs a change of spin, whose crossing wasn't calculated.", "ceiling_on_the_forward_rate_at_300_°C": {"log10_per_s_in_100_Pa_of_N2": {"ωB97M-V": 2.6, "PBE0-D3(BJ)": -1.2, "r²SCAN-D4": -2.2, "ωB97M(2)": -0.6, "CCSD(T)": 0.4}, "in_ωB97M-V": {"at_high_pressure": {"log10_per_s": 2.6, "Arrhenius_energy_kJ_per_mol": 175, "log10_of_the_prefactor_per_s": 18.5}, "log10_of_the_share_of_10_Pa_of_this_reactant_that_this_step_alone_would_split_at_equilibrium": -1.6}}}, {"reaction": "TaCp(CO)4 → Ta(CO)4 + Cp", "how": "a ligand leaves the metal", "products_less_the_molecule": {"enthalpy_at_298_K_kJ_per_mol": {"ωB97M-V": 525.0, "PBE0-D3(BJ)": 505.2, "r²SCAN-D4": 485.4, "ωB97M(2)": 554.6, "CCSD(T)": 525.4}, "agreement": "They agree on its sign, and span 69 kJ/mol, or 13% of ωB97M-V's.", "the_same_in_plane_waves": {"rev-vdW-DF2": 485.0, "r²SCAN+rVV10": 492.7, "optB88-vdW": 474.2, "RPBE": 412.9}, "spin–orbit_shift_within_those_kJ_per_mol (self-consistent two-component PBE0's)": -1.6, "PBE0-D3(BJ)_entropy_at_298_K_and_1_bar_J_per_mol_K": 208}, "ceiling_on_the_forward_rate_at_300_°C": {"log10_per_s_in_100_Pa_of_N2": {"ωB97M-V": -27.3, "PBE0-D3(BJ)": -25.5, "r²SCAN-D4": -23.7, "ωB97M(2)": -30.0, "CCSD(T)": -27.3}, "in_ωB97M-V": {"at_high_pressure": {"log10_per_s": -27.3, "Arrhenius_energy_kJ_per_mol": 523, "log10_of_the_prefactor_per_s": 20.4}, "log10_of_the_share_of_10_Pa_of_this_reactant_that_this_step_alone_would_split_at_equilibrium": -16.5}}}], "these_channels_together": {"conditions": "10 Pa of the vapour in 100 Pa of N2. In ωB97M-V at 300 °C the fastest is TaCp(CO)4 → TaCp(CO)3 + CO, which has only a ceiling. It's for single molecules, with no oligomer counted.", "fastest_of_them_at_300_°C": "the same in every method", "log10_of_the_ceiling_on_the_forward_rate_per_s": {"100 °C": {"ωB97M-V": -6.0, "PBE0-D3(BJ)": -11.8, "r²SCAN-D4": -13.4, "ωB97M(2)": -10.9, "CCSD(T)": -9.3}, "200 °C": {"ωB97M-V": -0.8, "PBE0-D3(BJ)": -5.3, "r²SCAN-D4": -6.6, "ωB97M(2)": -4.6, "CCSD(T)": -3.4}, "300 °C": {"ωB97M-V": 2.6, "PBE0-D3(BJ)": -1.2, "r²SCAN-D4": -2.2, "ωB97M(2)": -0.6, "CCSD(T)": 0.4}, "400 °C": {"ωB97M-V": 4.9, "PBE0-D3(BJ)": 1.8, "r²SCAN-D4": 0.9, "ωB97M(2)": 2.2, "CCSD(T)": 3.1}}, "spread_across_methods_in_powers_of_ten": {"100 °C": 7.3, "200 °C": 5.8, "300 °C": 4.8, "400 °C": 4.0}, "°C_at_which_the_ceiling_on_the_forward_rate_reaches_0.01_per_s": {"ωB97M-V": 175, "PBE0-D3(BJ)": 275, "r²SCAN-D4": 305, "ωB97M(2)": 260, "CCSD(T)": 230}, "°C_at_which_TaCp(CO)4 → TaCp(CO)3 + CO_alone_would_split_1%_of_10_Pa_of_its_reactant_at_equilibrium": {"ωB97M-V": 275, "PBE0-D3(BJ)": 400, "r²SCAN-D4": 440, "ωB97M(2)": 385, "CCSD(T)": 345}}, "species": [{"species": "TaCp(CO)4", "spin_in_ωB97M-V": "singlet", "spins_relaxed_in_DFT": ["singlet", "triplet"], "in_PBE0-D3(BJ)": {"ligands": [{"ligand": "Cp", "count": 1, "distances_Å": {"Ta–C": [2.386, 2.392, 2.412, 2.421, 2.434]}, "summed_bond_order": 1.15, "intrinsic_charge_e": -0.24}, {"ligand": "CO", "count": 4, "distances_Å": {"Ta–C": [2.062]}, "summed_bond_order": 0.93, "intrinsic_charge_e": -0.06}], "centre's_charge_e": {"intrinsic": 0.46, "Bader": 1.8}, "dipole_moment_D": 4.55, "highest_filled_level_eV": -6.04, "orbital_gap_eV": 4.44, "zero_point_energy_kJ_per_mol": 309.6, "entropy_at_298_K_J_per_mol_K": 502, "atoms_Å": "Ta 0.000 0.000 0.000; C 0.351 0.316 2.388; H 0.461 -0.529 3.050; C 1.398 0.976 1.706; H 2.447 0.730 1.767; C 0.831 2.028 0.943; H 1.373 2.735 0.335; C -0.573 2.013 1.158; H -1.288 2.703 0.740; C -0.864 0.953 2.052; H -1.841 0.682 2.419; C 1.590 -0.574 -1.181; O 2.486 -0.880 -1.825; C -0.375 0.721 -1.892; O -0.582 1.144 -2.937; C 0.134 -2.055 0.145; O 0.212 -3.193 0.243; C -1.833 -0.754 -0.571; O -2.859 -1.162 -0.875"}}, {"species": "TaCp(CO)3", "spin_in_ωB97M-V": "triplet", "spins_relaxed_in_DFT": ["singlet", "triplet", "quintet"], "other_low_spins'_electronic_energies_over_it_kJ_per_mol": {"singlet": {"ωB97M-V": 10.2, "PBE0-D3(BJ)": -2.7, "r²SCAN-D4": -9.4, "ωB97M(2)": -9.7}}, "in_PBE0-D3(BJ)": {"ligands": [{"ligand": "Cp", "count": 1, "distances_Å": {"Ta–C": [2.416, 2.417, 2.423, 2.423, 2.425]}, "summed_bond_order": 1.12, "intrinsic_charge_e": -0.31}, {"ligand": "CO", "count": 3, "distances_Å": {"Ta–C": [2.058]}, "summed_bond_order": 1.03, "intrinsic_charge_e": -0.11}], "centre's_charge_e": {"intrinsic": 0.62, "Bader": 1.73}, "atoms_Å": "Ta 0.000 0.000 0.000; C 1.050 -0.118 2.180; H 0.634 -0.743 2.955; C 0.732 1.241 1.948; H 0.029 1.833 2.514; C 1.504 1.690 0.849; H 1.499 2.686 0.435; C 2.310 0.612 0.412; H 3.017 0.638 -0.403; C 2.020 -0.510 1.225; H 2.476 -1.484 1.148; C -0.116 -1.659 -1.212; O -0.187 -2.581 -1.892; C -1.985 -0.405 0.373; O -3.093 -0.633 0.567; C -0.755 0.985 -1.642; O -1.180 1.528 -2.560"}}, {"species": "CO", "spin_in_ωB97M-V": "singlet", "in_PBE0-D3(BJ)": {"bond_lengths_Å": {"C–O": [1.12]}, "atoms_Å": "C 0.000 0.000 0.000; O -1.112 0.001 -0.160"}}, {"species": "Ta(CO)4", "spin_in_ωB97M-V": "doublet", "spins_relaxed_in_DFT": ["doublet", "quartet", "sextet"], "in_PBE0-D3(BJ)": {"ligands": [{"ligand": "CO", "count": 2, "distances_Å": {"Ta–C": [2.089]}, "summed_bond_order": 0.88, "intrinsic_charge_e": -0.1}, {"ligand": "CO", "count": 2, "distances_Å": {"Ta–C": [2.006]}, "summed_bond_order": 1.2, "intrinsic_charge_e": -0.06}], "centre's_charge_e": {"intrinsic": 0.33, "Bader": 1.57}, "atoms_Å": "Ta 0.000 0.000 0.000; C 0.128 1.222 1.689; O 0.115 1.869 2.634; C -0.198 -1.226 -1.679; O -0.391 -1.877 -2.601; C -1.580 0.948 -0.794; O -2.493 1.473 -1.255; C -1.427 -0.925 1.064; O -2.249 -1.439 1.682"}}, {"species": "Cp", "spin_in_ωB97M-V": "doublet", "in_PBE0-D3(BJ)": {"bond_lengths_Å": {"C–H": [1.08], "C–C": [1.36, 1.37, 1.42, 1.44, 1.47]}, "atoms_Å": "C 0.000 0.000 0.000; H 0.212 0.166 -1.048; C 0.111 0.969 1.029; H 0.420 1.994 0.902; C -0.247 0.355 2.200; H -0.275 0.806 3.182; C -0.596 -1.044 1.906; H -0.916 -1.769 2.640; C -0.442 -1.245 0.572; H -0.614 -2.160 0.027"}}], "relaxed_again_in_plane_waves": {"method": "From the same search, relaxed in rev-vdW-DF2 with the spin held, and with vibrations by finite differences. Its entropy is harmonic, at 1 bar, with softer modes raised to 50 cm⁻¹.", "species": [{"species": "TaCp(CO)4", "in_rev-vdW-DF2": {"spin": "singlet", "entropy_at_298_K_J_per_mol_K": 514, "wavenumbers_cm⁻¹_(imaginary_as_negative)": "-12 74 77 78 82 89 89 92 301 318 320 373 414 416 429 429 440 441 467 508 533 538 539 608 609 788 801 805 825 829 876 893 1000 1000 1050 1053 1110 1247 1345 1355 1419 1420 1931 1931 1933 2020 3138 3141 3152 3152 3162"}}]}, "notes_on_the_results": {"doubts": ["The fastest channel, TaCp(CO)4 → TaCp(CO)3 + CO, needs a change of spin, so its real rate may be lower by many powers of ten.", "The methods disagree on the spin of TaCp(CO)3: the singlet is lower in PBE0-D3(BJ) and r²SCAN-D4 and ωB97M(2). Every value is for the triplet."]}, "run_times": ["search over shapes, conformers and spins, with the learned potential OrbMol-v2, 5 runs (2 to 19 atoms): 9 to 269 s each on 4 vCPUs (AMD EPYC, Intel Xeon).", "rev-vdW-DF2 relaxations and vibrations in plane waves, in the DFT code (19 atoms): 1,206 s on 16 vCPUs (AMD EPYC).", "single points in four functionals in plane waves, in the DFT code, 2 runs (19 atoms): 84 to 102 s each on 16 vCPUs (AMD EPYC).", "PBE0-D3(BJ) relaxations and vibrations, in the DFT code (19 atoms): 497 s on 16 vCPUs (AMD EPYC).", "single points in four functionals, with PBE0's charges and bond orders, in the DFT code (19 atoms): 149 s on 16 vCPUs (AMD EPYC).", "survey of the ways to fall apart, with the learned potential OrbMol-v2 (19 atoms): 159 s on 4 vCPUs (AMD EPYC).", "PBE0 single points without and with spin–orbit coupling, in the DFT code, 2 runs (17 to 19 atoms): 25 to 137 s each on 8 vCPUs (AMD EPYC).", "CCSD(T) in a triple-zeta basis, and MP2 in a quadruple-zeta one, in the DFT code, 2 runs (17 to 19 atoms): 46 to 194 s each on one H200.", "PBE0-D3(BJ) relaxations and vibrations, in the DFT code, 2 runs (9 to 17 atoms): 3,084 to 6,494 s each on 8 vCPUs (AMD EPYC).", "single points in four functionals, with PBE0's charges and bond orders, in the DFT code, 3 runs (9 to 17 atoms): 310 to 1,281 s each on 8 vCPUs (AMD EPYC).", "single points in four functionals in plane waves, in the DFT code, 4 runs (2 to 17 atoms): 57 to 228 s each on 8 vCPUs (AMD EPYC).", "PBE0-D3(BJ) relaxations and vibrations, in the DFT code, 2 runs (2 to 10 atoms): 9 to 33 s each on 4 vCPUs (AMD EPYC).", "single points in four functionals, with PBE0's charges and bond orders, in the DFT code, 2 runs (2 to 10 atoms): 7 to 36 s each on 4 vCPUs (AMD EPYC).", "PBE0 single points without and with spin–orbit coupling, in the DFT code, 3 runs (2 to 10 atoms): 4 to 144 s each on 4 vCPUs (AMD EPYC).", "CCSD(T) in a triple-zeta basis, and MP2 in a quadruple-zeta one, in the DFT code (2 atoms): 4 s on 4 vCPUs (AMD EPYC).", "CCSD(T) in a triple-zeta basis, and MP2 in a quadruple-zeta one, in the DFT code, in which at least one calculation stopped for want of memory (9 atoms): 422 s on 16 vCPUs (AMD EPYC).", "CCSD(T) in a triple-zeta basis, and MP2 in a quadruple-zeta one, in the DFT code (9 atoms): 1,348 s on 32 vCPUs (AMD EPYC).", "CCSD(T) in a triple-zeta basis, and MP2 in a quadruple-zeta one, in the DFT code (10 atoms): 84 s on 8 vCPUs (AMD EPYC)."]}